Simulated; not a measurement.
{"formula": "CdC2H3PO3·H2O", "space_group": "Pmn2_1", "property": "electric field gradients and quadrupole couplings", "method": {"name": "r²SCAN+rVV10", "program": "dft", "known_error": "In our tests on 74 crystals, 83 quadrupole couplings of various elements lay typically 10% from the measured ones, and within 25% four times in five, though small ones can be far off."}, "notes": ["The gradients are for atoms at rest. Vzz is the tensor's principal value of largest size. A coupling is the size of eQVzz/h, for the isotope's tabulated quadrupole moment Q (Stone, IAEA, INDC(NDS)-0833, 2021). A site's number counts its element's sites in the structure's order.", "Our tests had no ²H. Where water or a CH₃, NH₃ or NH₄ group turns, a measured coupling is an average, and can be far smaller.", "The remaining notes are on the crystal's structure and ground state.", "The gap in r²SCAN+rVV10 is typically 20 to 30% too narrow, by our tests."], "caution": "Some of these results are doubtful; see the notes after them.", "values": {"sites": {"Cd": {"Vzz_1e21_V_per_m2": -5.81, "asymmetry": 0.63}, "H1": {"Vzz_1e21_V_per_m2": 2.9, "asymmetry": 0.02, "isotope": "2H", "quadrupole_coupling_size_MHz": 0.2, "highest_NQR_line_MHz": 0.151}, "H2": {"Vzz_1e21_V_per_m2": 2.91, "asymmetry": 0.03, "isotope": "2H", "quadrupole_coupling_size_MHz": 0.201, "highest_NQR_line_MHz": 0.152}, "H3": {"Vzz_1e21_V_per_m2": 2.87, "asymmetry": 0.04, "isotope": "2H", "quadrupole_coupling_size_MHz": 0.198, "highest_NQR_line_MHz": 0.151}, "H4": {"Vzz_1e21_V_per_m2": 3.55, "asymmetry": 0.1, "isotope": "2H", "quadrupole_coupling_size_MHz": 0.245, "highest_NQR_line_MHz": 0.19}, "C1": {"Vzz_1e21_V_per_m2": 3.92, "asymmetry": 0.19}, "C2": {"Vzz_1e21_V_per_m2": 2.56, "asymmetry": 0.54}, "P": {"Vzz_1e21_V_per_m2": -2.34, "asymmetry": 0.83}, "O1": {"Vzz_1e21_V_per_m2": -12.9, "asymmetry": 0.76, "Vzz_axis": "at 83° to the line to its nearest atom, an H", "isotope": "17O", "quadrupole_coupling_size_MHz": 7.98, "highest_NQR_line_MHz": 2.19}, "O2": {"Vzz_1e21_V_per_m2": 8.99, "asymmetry": 0.0, "Vzz_axis": "towards a neighbouring P", "isotope": "17O", "quadrupole_coupling_size_MHz": 5.56, "highest_NQR_line_MHz": 1.67}, "O3": {"Vzz_1e21_V_per_m2": 7.26, "asymmetry": 0.2, "Vzz_axis": "towards a neighbouring P", "isotope": "17O", "quadrupole_coupling_size_MHz": 4.5, "highest_NQR_line_MHz": 1.34}}}, "structure": {"cell": {"a": 5.8, "b": 8.842, "c": 5.05}, "sites": [["Cd", "2a", 0, 0.039, 0], ["H", "2a", 0, 0.407, 0.2966], ["H", "2a", 0, 0.5965, 0.1406], ["H", "2a", 0, 0.5283, 0.7352], ["H", "4b", 0.1333, 0.2013, 0.5482], ["C", "2a", 0, 0.5289, 0.3195], ["C", "2a", 0, 0.5958, 0.5556], ["P", "2a", 0, 0.7972, 0.5768], ["O", "2a", 0, 0.2094, 0.6662], ["O", "2a", 0, 0.8567, 0.2966], ["O", "4b", 0.2129, 0.8517, 0.7371]], "relaxed_in": "r²SCAN+rVV10", "starting_structure": "a measured one from the Crystallography Open Database"}, "ground_state": {"method": "r²SCAN+rVV10", "program": "dft", "energy_above_hull_meV_per_atom": 140, "magnetic_order": "none"}, "notes_on_the_results": {"notes": ["By Löwdin's projections, O1's p orbital along the axis of Vzz holds 1.93 electrons, and the two across it 1.58 each on average; O2's p orbital along the axis of Vzz holds 1.59 electrons, and the two across it 1.80 each on average; O3's p orbital along the axis of Vzz holds 1.58 electrons, and the two across it 1.79 each on average. These counts move charge from anions to cations, so they compare only between sites with like neighbours, and to about 0.03 electron. In our tests such counts followed large changes of a gradient, but not always those of about 10%.", "Where the asymmetry is near 1, Vzz's sign and axis say little.", "The remaining notes are on the crystal's structure and ground state.", "The crystal's relaxation moved far from the starting structure.", "Its volume ends 10% smaller and its cell's b ends 10% shorter than in the measured structure from which it began. The calculation leaves out thermal and zero-point expansion."]}, "run_times": {"this_property": ["r²SCAN+rVV10 single point with electric field gradients (26 atoms, 150 k-points): 11 s on 16 vCPUs (AMD EPYC).", "r²SCAN+rVV10 single point (26 atoms, 150 k-points): 17 s on 16 vCPUs (AMD EPYC).", "Together these used 7.5 vCPU-minutes."]}}